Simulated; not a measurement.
{"formula": "CuBeCr4S8", "space_group": "F-43m", "property": "relaxed structure and formation energy", "method": {"name": "r²SCAN", "program": "dft", "known_error": "On magnetic metals in our tests, it missed measured formation enthalpies by 0.08 eV per atom and volumes by 2% on average. Its competing phases and elements may have used any of our builds. Put on one zero, their energies agreed within 0.13 meV per atom in nine of ten, but about one magnetic run in fifty ended in another state."}, "notes": ["A learned potential took the relaxation's first steps, and DFT finished it. No distortion of lower symmetry was looked for, except any that an order of spins or orbitals brings, so the crystal may be unstable against one.", "The hull is built from a list of measured and predicted phases of these elements, in the same method. Most of those were relaxed by a learned potential and then loosely by DFT, which in a few left the potential's cell as it was.", "In our tests the cohesive energies of 22 transition metals missed by 0.4 eV per atom on average, and a compound carries its elements' errors in proportion.", "The states at the Fermi level are averaged over about 0.1 eV.", "A label such as S1 counts that element's sites, in the structure's order.", "Our list of phases has no other structure of this formula, so none was compared.", "Without a U, r²SCAN can turn an insulating sulfide or selenide with moments into a metal, as r²SCAN did GaV₄S₈ in our tests, though most such metals had no gap in HSE06 either.", "r²SCAN can give a metal moments that are too large, or that the real one lacks, and can choose the wrong order."], "caution": "Some of these results are doubtful; see the notes after them.", "structure": {"cell": {"a": 9.778}, "sites": [["Cu", "4a", 0, 0, 0], ["Be", "4c", 0.25, 0.25, 0.25], ["Cr", "16e", 0.6256, 0.6256, 0.6256], ["S", "16e", 0.378, 0.378, 0.378], ["S", "16e", 0.8677, 0.8677, 0.8677]], "relaxed_in": "r²SCAN", "before_relaxation": {"source": "a guess, made by putting other elements into another crystal's structure, and relaxing or resizing it with learned potentials", "space_group": "F-43m", "cell": {"a": 9.771}, "sites": [["Cu", "4a", 0, 0, 0], ["Be", "4c", 0.25, 0.25, 0.25], ["Cr", "16e", 0.6259, 0.6259, 0.6259], ["S", "16e", 0.3778, 0.3778, 0.3778], ["S", "16e", 0.8677, 0.8677, 0.8677]]}}, "values": {"formation_energy_eV_per_atom": -0.984, "energy_above_hull_meV_per_atom": 13, "cohesive_energy_eV_per_atom": 4.22, "band_gap_eV": 0.0, "states_at_fermi_level_per_eV_per_atom": 0.45, "unenhanced_sommerfeld_coefficient_mJ_per_K2_per_mol_of_atoms": 1.06, "density_g_per_cm3": 3.82, "volume_Å3_per_atom": 16.69, "magnetic_order": "ferromagnetic", "kind_of_order_is_decided_in_this_method": false, "net_moment_μB_per_formula_unit": 11.0, "dimensions_of_bonding": 3, "is_polar": false, "nearest_neighbours_Å": {"Be–S": 2.17, "Cu–S": 2.24, "Cr–S": 2.37}, "neighbours": {"Cu": "4 S at 2.24 Å [CuS₄ tetrahedron]", "Be": "4 S at 2.17 Å [BeS₄ tetrahedron]", "Cr": "6 S (3 at 2.37 and 3 at 2.42 Å) [CrS₆ octahedron]", "S1": "1 Be at 2.17 Å and 3 Cr at 2.42 Å", "S2": "1 Cu at 2.24 Å and 3 Cr at 2.37 Å"}, "shortest_distances_of_other_pairs_Å": {"Cr–Cr": 3.44}, "lowest_mixture_of_other_formulas": [{"formula": "BeCr2S4", "space_group": "Fd-3m", "share_of_atoms": 0.5, "formation_energy_eV_per_atom": -1.102, "structure_is_by_analogy": true}, {"formula": "CuCr2S4", "space_group": "Fd-3m", "share_of_atoms": 0.5, "formation_energy_eV_per_atom": -0.89, "structure_is_from": "the Materials Project"}], "energy_above_that_mixture_meV_per_atom": 13}, "notes_on_the_results": {"notes": ["Through its 4 S, Cu shares corners with 12 Cr. Through its 4 S, Be shares corners with 12 Cr. Through its 6 S, Cr shares edges with 6 Cr, and corners with 3 Cu and 3 Be.", "The formation energy is relative to fcc Cu, hcp Be, antiferromagnetic bcc Cr and orthorhombic S₈.", "The relaxed crystal is itself among the listed phases, one built by analogy with a form of CuGaCr₄S₈.", "The magnetic order is undecided, since the lowest states are too close to rank with confidence.", "Its Fermi level lies about 0.1 eV below a gap of about 0.8 eV, with 1 hole between them for every 14 atoms."]}, "run_times": {"relaxation_and_ground_state": ["The learned potential PET-OMat, first guess at the structure, which DFT may not use (14 atoms): 12 s on 4 vCPUs (AMD EPYC).", "r²SCAN single point, 7 runs (14 atoms): from 9 s (5×5×5 k-mesh, light settings) to 53 s (432 k-points, spin-polarised) on 4 vCPUs (Intel Xeon), summing to 3.0 min.", "r²SCAN single point, 4 runs (28 atoms, spin-polarised): from 19 s (108 k-points, light settings) to 69 s (216 k-points) on 16 vCPUs (Intel Xeon), summing to 2.5 min.", "r²SCAN relaxation, 2 runs (spin-polarised, 5 steps): 21 s (14 atoms, 6×6×6 k-mesh) and 51 s (28 atoms, 96 k-points) on 16 vCPUs (Intel Xeon).", "r²SCAN single point with band energies, 2 runs (14 atoms, 432 k-points, spin-polarised): 16 s (bands at 2 k-points) and 25 s (bands at 45 k-points) on 16 vCPUs (Intel Xeon).", "Together these used 84 vCPU-minutes."]}}